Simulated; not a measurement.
{"formula": "TlHgInCl4", "space_group": "C2/m", "property": "orbital make-up of the electronic states", "method": {"name": "r²SCAN+rVV10, with Löwdin's projections of the states", "program": "our DFT code", "known_error": "In our tests on 61 crystals, our DFT code and VASP agreed within 0.05 eV on a centre and 1 point on a share nine times in ten, but another choice of orbitals often changes a share by 10 to 60% of itself, and typically moves a centre by 0.1 eV, or by 0.3 for an early metal's d and 0.7 for a metal's p."}, "notes": ["Our DFT code projects the states on free atoms' orbitals, made orthogonal by Löwdin's method, and our own script averages over energy, so counts and shares are approximate.", "A shell's centre is the mean energy of the middle 80% of its filled states, over all its element's atoms, and its marks are the means around their 10% and 90% points. Its count includes its share of the bonds, so a formally empty shell has one too.", "Energies are from the valence-band top, and states are counted down to −17 eV. A shell may have gaps between its marks, so its centre is a mean and needn't be a level. Weight in a distant band can pull a mark far out, and the centre too.", "The shares of the highest filled and the lowest empty state are means over any states that are degenerate with them. Those within 0.3 eV can differ, since a flatter band nearby can outweigh that state.", "These states are calculated without spin–orbit coupling, which would split Hg 5d, In 5p and Tl 6p.", "The remaining notes are on the crystal's structure and ground state.", "Without spin–orbit coupling, the gap in r²SCAN+rVV10 of a halide of Tl or Pb is typically about 10% too narrow."], "caution": "Some of these results are doubtful; see the notes after them.", "structure": {"cell": {"a": 14.739, "b": 9.457, "c": 8.453, "beta": 117.49}, "sites": [["Tl", "4i", 0.2037, 0, 0.2999], ["Hg", "4i", 0.4388, 0, 0.6189], ["In", "4i", 0.1825, 0, 0.7832], ["Cl", "4i", 0.043, 0, 0.8494], ["Cl", "4i", 0.3307, 0, 0.0637], ["Cl", "8j", 0.1745, 0.1967, 0.6023]], "relaxed_in": "r²SCAN+rVV10", "starting_structure": "a calculated one from the Alexandria database"}, "values": {"filled_shells": {"Tl 6s": {"electrons_per_atom": 2.0, "centre_eV": -3.78, "lower_mark_eV": -5.3, "upper_mark_eV": -1.3}, "Tl 6p": {"electrons_per_atom": 0.7, "centre_eV": null, "lower_mark_eV": null, "upper_mark_eV": -0.8}, "Hg 5d": {"electrons_per_atom": 10.0, "centre_eV": -4.52, "lower_mark_eV": -4.8, "upper_mark_eV": -4.2}, "In 5s": {"electrons_per_atom": 0.8, "centre_eV": -7.54, "lower_mark_eV": -15.4, "upper_mark_eV": -4.9}, "In 5p": {"electrons_per_atom": 1.3, "centre_eV": null, "lower_mark_eV": null, "upper_mark_eV": -2.9}, "Cl 3p": {"electrons_per_atom": 5.4, "centre_eV": -2.64, "lower_mark_eV": -4.6, "upper_mark_eV": -1.8}}, "shares_within_0.3_eV_of_the_valence_band_top_percent": {"Cl 3p": 10, "Tl 6p": 7, "Tl 6s": 4, "In 5p": 1, "In 5s": 1, "the rest": 77}, "shares_within_0.3_eV_of_the_conduction_band_bottom_percent": {"In 5s": 38, "Cl 3p": 24, "Tl 6p": 22, "In 5p": 1, "the rest": 15}, "shares_of_the_highest_filled_state_percent": {"Cl 3p": 11, "Tl 6p": 6, "Tl 6s": 5, "In 5p": 1, "the rest": 77}, "shares_of_the_lowest_empty_state_percent": {"In 5s": 37, "Tl 6p": 25, "Cl 3p": 22, "In 5p": 1, "the rest": 15}}, "ground_state": {"method": "r²SCAN+rVV10", "program": "our DFT code", "energy_above_hull_meV_per_atom": 144, "magnetic_order": "none"}, "notes_on_the_results": {"notes": ["Part of Tl 6p lies far down, among the s bands, which pull its lower mark down to −15.1 eV, and can pull its centre too, which comes out at −4.27 eV, so neither is given as a value.", "Part of In 5p lies far down, among the s bands, which pull its lower mark down to −15.8 eV, and can pull its centre too, which comes out at −7.40 eV, so neither is given as a value.", "The rest of the states lies in shells that aren't named, such as most elements' outer s, or in no orbital, as between the atoms. At the valence-band top it is so large that the named shells are a poor description. Most metals' empty p shells aren't projected on, so their neighbours' counts and shares take in part of that weight."]}, "run_times": {"this_property": ["Our DFT code, r²SCAN+rVV10 single point with density of states (14 atoms, 4×4×4 k-mesh, 8×8×8 k-mesh for the density of states): 64 s on 16 vCPUs (Intel Xeon)."]}}